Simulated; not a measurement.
{"formula": "ZrOTe", "space_group": "P4/nmm", "property": "point defect", "of": {"defect": "Zr vacancy"}, "method": {"name": "HSE06 supercell at one k-point, with the atoms held where r²SCAN+rVV10 left them after a search in PBEsol, and corrected for its size", "program": "VASP 6.6.1, with our DFT code for the band gap and the permittivities, and pydefect 0.10.1 for the correction"}, "notes": ["Charges from +2 to −4 were calculated, in a supercell of 48 atoms whose images lie 10.3 Å apart. There, at one mean-value k-point, away from Γ, VASP relaxed 24 defect structures with PBEsol, and then, with r²SCAN+rVV10, the best at each charge that the defect held. A relaxation stops, often at its first step in the second functional, once it is predicted to gain under 4 meV more in the first or 8 meV in the second, and that gain is counted. One that runs out of steps may have up to 50 meV left. The size correction (after Kumagai and Oba) uses a static permittivity of 11 to 24 by axis.", "At a charge of −2 or above, the vacancy's holes can bond the anions around it in many ways. So further starting structures brought those anions together, or moved one towards the empty site. The most promising new structures, if any, were also relaxed in r²SCAN+rVV10, and count where it finds them clearly lower. A still lower one isn't ruled out.", "The remaining notes are on the crystal's structure and ground state.", "With spin–orbit coupling a gap in r²SCAN+rVV10 is usually too narrow, so it needn't be nearer the real one than the gap without."], "caution": "Some of these results are doubtful; see the notes after them.", "structure": {"origin_choice": 2, "cell": {"a": 3.646, "c": 8.987}, "sites": [["Zr", "2c", 0.25, 0.25, 0.1334], ["O", "2a", 0.75, 0.25, 0], ["Te", "2c", 0.25, 0.25, 0.6818]], "relaxed_in": "r²SCAN+rVV10", "starting_structure": "a calculated one from the Alexandria database"}, "values": {"host_band_gap_eV": 1.29, "stable_charges": null, "transition_levels": [{"charges": "+2/0", "above_valence_band_eV": null, "below_conduction_band_eV": null}, {"charges": "0/-4", "above_valence_band_eV": null, "below_conduction_band_eV": null}]}, "ground_state": {"method": "r²SCAN+rVV10", "program": "our DFT code", "energy_above_hull_meV_per_atom": 21, "magnetic_order": "none"}, "notes_on_the_results": {"notes": ["VASP then ran HSE06 on three of the defect's structures and on the perfect cell, with the atoms held. Those are the states that were stable in r²SCAN or might become so, and the hybrid hasn't tested any other charge. The valence-band top is the perfect cell's highest level, moved by r²SCAN's step from its k-point to the true top, and the gap of 1.3 eV is HSE06's by our DFT code. These values leave out spin–orbit coupling, which narrows the ground state's gap by 0.23 eV.", "As the Fermi level rises through the gap, the defect's charge seems to go from +2 to 0, then −4. (+2/0) isn't settled: at a charge of +1, its electron might trap itself in so polar a crystal, and no distortion that would trap it was calculated. Whatever that state's energy, the charges +2 and 0 cross 0.17 eV above the valence-band top and 1.12 eV below the conduction-band bottom. The charge of 0 may not be stable at all, since the state at a charge of +1 may lie lower. (0/−4) isn't settled: at a charge of −1, a further hole may well be held like the one before it, but this method can't show by how much. The charge of 0 may not be stable at all, since the state at a charge of −3 may lie lower.", "Counting from the valence-band top, the study from r²SCAN+rVV10's energies, in the same gap, has (0/−4) unsettled at 0.59 eV. Not all of that study's levels are settled.", "At a charge of −4, its 4 nearest O (at first 2.18 Å away) move about 0.15 Å outwards. At a charge of 0, its 4 nearest O (at first 2.18 Å away) move about 0.1 Å outwards. At a charge of +2, its 4 nearest O (at first 2.18 Å away) move by 0.1 to 0.3 Å outwards.", "These further numbers aren't settled. By HSE06's own states, at +2, 0 and −4, (0/−4) lies 0.63 eV above the valence-band top.", "The remaining notes are on the crystal's structure and ground state.", "At its size, the gap in r²SCAN+rVV10 is typically 20 to 40% too narrow, by our tests, and can be under half the real one."], "on_the_method": {"known_error": "This sort of defect wasn't checked systematically, but donors' levels deeper than 0.1 eV were 0.3 eV from measured ones on average, and anion vacancies' 0.5 eV."}}, "run_times": {"this_property": ["Our DFT code, r²SCAN single point, 2 runs (6 atoms): 6 s (100 k-points) and 6 s (294 k-points) on 4 vCPUs (AMD EPYC).", "Our DFT code, r²SCAN single point with band energies, 2 runs (6 atoms, 196 k-points): 7 s (bands at 17 k-points) and 11 s (bands at 123 k-points) on 4 vCPUs (AMD EPYC).", "Our DFT code, HSE06 single point with band energies (6 atoms, 128 k-points, bands at 2 k-points): 37 s on 16 vCPUs (Intel Xeon).", "Our DFT code, r²SCAN single point with band energies (6 atoms, 144 k-points, bands at 4 k-points): 7 s on 4 vCPUs (Intel Xeon).", "Our DFT code, r²SCAN DFPT Γ-point phonons, permittivity and Born charges with their ground state (6 atoms, 196 k-points, 1,176-point k-mesh for the density and further k-points of its own for the field's response): 56 s on 16 vCPUs (Intel Xeon).", "pydefect, finite-size charge corrections, 25 runs: 2 to 3 s each on 4 vCPUs, summing to 51 s.", "Its runs, timed or not, include those on the perfect crystal, and the semilocal search for the defect's structures."]}}